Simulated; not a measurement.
{"formula": "Ti3NiPd3As4", "space_group": "Pm", "property": "band gap", "method": {"name": "HSE06, without phonons or spin–orbit coupling", "program": "dft", "known_error": "In our tests HSE06 closed several narrow gaps, of up to 0.3 eV, and an optical one of 0.75 eV. A zero can also be false where the real crystal has a lower symmetry."}, "values": {"band_gap_eV": 0.0}, "structure": {"cell": {"a": 6.334, "b": 3.772, "c": 7.454, "beta": 90.48}, "sites": [["Ti", "1a", 0, 0, 0], ["Ti", "1a", 0.4984, 0, 0.1237], ["Ti", "1b", 0.5816, 0.5, 0.5024], ["Ni", "1b", 0.673, 0.5, 0.872], ["Pd", "1a", 0.4122, 0, 0.7547], ["Pd", "1a", 0.8895, 0, 0.3861], ["Pd", "1b", 0.1851, 0.5, 0.2545], ["As", "1a", 0.3052, 0, 0.4387], ["As", "1a", 0.8103, 0, 0.707], ["As", "1b", 0.2756, 0.5, 0.9328], ["As", "1b", 0.777, 0.5, 0.1757]], "relaxed_in": "r²SCAN", "starting_structure": "a calculated one from the Open Quantum Materials Database"}, "ground_state": {"method": "r²SCAN", "program": "dft", "energy_above_hull_meV_per_atom": 11, "band_gap_eV": 0.0, "magnetic_order": "none"}, "notes_on_the_results": {"notes": ["The valence and conduction bands overlap, by at least 0.40 eV."]}, "run_times": {"this_property": ["HSE06 single point with band energies (11 atoms, 105 k-points, bands at 15 k-points): 59 s on 16 vCPUs (AMD EPYC)."]}}